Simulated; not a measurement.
{"formula": "Ca2Pt3Sn", "space_group": "R-3m", "property": "optical response and colour of a metal", "method": {"name": "r²SCAN", "program": "dft", "known_error": "In our tests on 21 metals, its reflectance near 633 nm missed the measured one by 4 percentage points in the median, but by 19 to 28 in copper, TiN and AuAl₂, and in an earlier test by 38 in VN."}, "notes": ["The spectrum is that of independent particles, without local fields or spin–orbit coupling. The free electrons' damping isn't calculated, but taken as 0.1 eV. The transitions between bands are smeared by 0.1 eV, and their lifetimes, which would smooth peaks and dips, are left out.", "A reflectance is a flat surface's at normal incidence, and the colour is that of its mirror reflection in daylight. They and ε are means over polarisations. The film is free-standing and has that mean ε, and the sunlight is AM1.5G. The sphere is far smaller than the wavelength, and a value for a range is a mean over photon energy.", "The lowest plasmon is taken as the first energy at which ε₁ rises through zero with an ε₂ under 2, or under 5 if that zero is sharp. The strongest peak of energy loss can lie far higher. Over 8 eV ε₁ often grazes zero, so the plasmon can be many eV wide, and another zero could have counted. Its energy hasn't been tested against measurement."], "structure": {"cell": {"a": 5.66, "c": 12.925}, "sites": [["Ca", "6c", 0, 0, 0.3759], ["Pt", "9d", 0.5, 0, 0.5], ["Sn", "3a", 0, 0, 0]], "relaxed_in": "r²SCAN", "starting_structure": "a calculated one from the Alexandria database"}, "values": {"unscreened_plasma_energy_of_free_electrons_eV": 5.06, "least_unscreened_plasma_energy_over_polarisations_eV": 4.04, "polarisation_of_plasmon_and_onset": "along c", "lowest_plasmon_eV": 10.89, "interband_onset_eV": null, "reflectance_percent": {"450 nm": 58, "550 nm": 63, "633 nm": 67, "650 nm": 68}, "permittivity_at_633_nm": {"ε1": -9.7, "ε2": 15}, "interband_ε2": {"0.5 eV": 80, "0.75 eV": 56, "1 eV": 34, "1.25 eV": 22, "1.5 eV": 21, "2 eV": 14, "3 eV": 6.7, "5 eV": 5.4}, "plasmonic_quality_−ε1/ε2_at_633_nm": 0.66, "colour_CIELAB": {"L*": 84, "a*": 1, "b*": 5, "C*": 5}, "sunlight_absorbed_by_an_opaque_piece_percent": 34, "daylight_through_a_10_nm_film_percent": 32, "width_of_hyperbolic_range_eV": 0.0, "absorption_of_a_small_sphere_in_water_um2_per_um3": {"400 to 700 nm": 25, "700 to 1350 nm": 4.5}, "mean_interband_ε2_from_800_to_2500_nm": 40}, "ground_state": {"method": "r²SCAN", "program": "dft", "energy_above_hull_meV_per_atom": 39, "magnetic_order": "none"}, "notes_on_the_results": {"notes": ["The free electrons' plasma energy is 5.06 eV (4.0 across c and 6.6 along c). The plasmon is given for light polarised along c, where the crystal conducts best. That polarisation's ε₁ first rises through zero at 4.06 eV, but with an ε₂ of 5.3 that is too damped to count as a plasmon. The lowest zero that is sharp, or has little loss, is the plasmon at 10.89 eV.", "Up to 8 eV, the mean ε₂ of the transitions between bands has local peaks of 80 at 0.5 eV and 6.5 at 5.5 eV. For light polarised along c, the ε₂ of the transitions between bands is already over 1 at 0.3 eV, the lowest energy that is looked at, so no onset is given. A clear window, in which it stays under 1 just above the plasmon, is looked for only where the plasmon lies under 5 eV.", "At 633 nm, by axis, ε is −5.6 + 18i across c and −18 + 7.8i along c. Depending on the polarisation, it reflects 59% across c and 84% along c, a contrast of 25 points.", "Between 0.5 and 5 eV, a small sphere of it in water absorbs with its most prominent peak at 3.32 eV, where its cross-section for each volume is 62 μm² per μm³ and ε is −1.2 + 4.2i for the polarisation that absorbs most. The sphere's plasmon needs ε₁ near −3.5 and a small ε₂.", "From 5.56 eV to 7.18 eV, ε₁ is negative for one polarisation and positive for another, and that is the widest of several such stretches. But to count as hyperbolic it has to be larger in size than ε₂ in both, and no such range is 0.05 eV wide. Within that stretch it comes nearest at 6.88 eV, where ε is 0.83 + 4.6i across c and −1.4 + 4.8i along c."]}, "run_times": {"this_property": ["r²SCAN single point with independent-particle optics (6 atoms, 8×8×8 k-mesh, 105 bands, k·p interpolation between the k-points): 69 s on 4 vCPUs (AMD EPYC)."]}}